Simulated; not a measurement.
{"material": "P4₂/mnm IrO₂(100) on R-3c LaCuO₃(10-14)", "family": "joints between two conductors", "design": {"substrate": "LaCuO3", "film": "IrO2", "fit": 1}, "method": "One abrupt interface between two stoichiometric slabs in vacuum, at 0 K, with the film strained to the substrate. Indices are on the axes of each space group's standard setting. Each crystal was relaxed beforehand in r²SCAN+rVV10 in VASP. The learned potential PET-MAD ranked its faces and endings, and with D3 chose the arrangement, and but for magnetic metals and some other magnets set the film's thinning and inner displacements and each slab's far face, which DFT holds as they are. r²SCAN+rVV10 in our DFT code (PAW, 480 eV, dipole correction) relaxed up to 6 Å on each side of the interface, and the same atoms of each slab alone, for up to three pairs of endings. The values are those of the pair with the highest work of separation less the cost of its two cuts, which is the potential's less what the bare slabs gain in DFT.", "check_against_measurements": {"summary": "The works were compared with published values for 30 pairs. The 6 pairs of solid elements, whose values rest on estimated surface energies, were 0.27 J/m² off (root mean square), but the 24 of a metal on a carbide, nitride or boride, mostly measured as liquid drops and then raised by 28% (the median by which the solid metals' calculated surface energies exceed their liquids' measured surface tensions), were 1.3 J/m² too high on average, and their differences hardly beat predicting none (1.15 against 1.26 J/m²). The work functions of 41 faces, nearly all of elements, were 0.31 eV off, and 0.11 eV too low on average. Works between other compounds, and the distance, are unchecked. About a fifth of the library was added after this comparison: most of its magnets, ordered alloys and semimetals, every crystal of over 24 atoms, and those with Pr, Nd or a noble gas.", "properties": {"work of separation": {"bar": "missed, with an error in a change of 1.18 J/m², against a bar of 0.45 and 1.44 for predicting no change", "least_change_taken_as_resolved": "1.45 J/m²"}, "contact potential": {"bar": "missed, with an error in a change of 0.41 eV, against a bar of 0.30 and 0.82 for predicting no change", "least_change_taken_as_resolved": "0.45 eV"}}}, "warnings": ["Nothing tests whether the two crystals would react, or whether this interface could be grown. Other faces, endings or oxygen contents can give very different values."], "substrate": {"formula": "LaCuO3", "space_group": "R-3c", "lattice_lengths_A": [5.47, 5.47, 13.144], "face": "(10-14)", "cells_in_the_ending": 1, "outer_planes_before_relaxing": "O₂, La₂Cu₂O₂ at 1.2 Å, O₄ at 2.6 Å", "bare_work_function_eV": 5.94}, "film": {"formula": "IrO2", "space_group": "P4_2/mnm", "lattice_lengths_A": [4.47, 4.47, 3.159], "face": "(100)", "cells_in_the_ending": 1, "outer_planes_before_relaxing": "O, Ir at 0.9 Å, O at 1.7 Å, O at 2.2 Å", "note": "The lattice lengths are the unstrained crystal's, and the bare levels the strained film's.", "bare_work_function_eV": 6.16}, "fit": "3 cells of IrO₂(100) on 1 of LaCuO₃(10-14), with [01-1] along [1-210], in 42.0 Å² and 104 atoms; the film is strained by −0.1% and −0.7% in the plane and +0.6% along its normal", "values": {"work_of_separation_J_per_m2": 3.23, "shortest_distance_across_A": 1.89, "contact_potential_eV": 0.21}, "standard_errors": {}, "definitions": {"work_of_separation_J_per_m2": "The energy to part the interface into two relaxed slabs, with the film still strained.", "shortest_distance_across_A": "The shortest distance between an atom of the substrate and one of the film.", "contact_potential_eV": "The film's work function less the substrate's, on the bare faces that join."}, "search": ["the learned potential PET-MAD, with D3's dispersion, relaxed 48 placings of 2 pairs of endings, and has a work of separation of 3.05 J/m² for this one", "LaCuO₃ ends, before relaxing and in one cell of its face, in O₂, La₂Cu₂O₂ at 1.2 Å, O₄ at 2.6 Å", "IrO₂ ends, before relaxing and in one cell of its face, in O, Ir at 0.9 Å, O at 1.7 Å, O at 2.2 Å"], "other_endings": ["in the same DFT with LaCuO₃ ending in O₂, La₂Cu₂O₂ at 1.5 Å, O₄ at 2.8 Å, which ranks 0.14 J/m² behind: contact potential +0.19 eV and work of separation 3.21 J/m² (its joined cell's furthest atom, of O, moved 2.86 Å; less sure, for a rearranged joined cell and a rearranged bare slab)"], "bonding": "shortest distance across 1.89 Å (Ir–O, the film's atom first); contacts within 1.17 times their covalent radii and 0.7 Å of both atoms' shortest: Ir–O 7.1 per nm² at 1.89–1.99 Å, O–Cu 4.8 per nm² at 2.00–2.28 Å, O–La 4.8 per nm² at 2.32–2.70 Å", "structure": {"cell_A": [[5.47, 0.0, 0.0], [0.0, 7.687, 0.0], [0.0, 0.0, 40.32]], "symbols": "O O La La Cu Cu O O O O O O La La Cu Cu O O O O O O La La Cu Cu O O O O O O La La Cu Cu O O O O O O La La Cu Cu O O O O O Ir O O Ir O O Ir O O Ir O O Ir O O Ir O O Ir O O Ir O O Ir O O Ir O O Ir O O Ir O O Ir O O Ir O O Ir O O Ir O O Ir O O Ir O", "substrate_atoms": 50, "positions_from_the_learned_potential_A": [[1.74, 3.69, 6.73], [3.73, 7.53, 6.74], [2.7, 1.69, 7.75], [2.77, 5.53, 7.75], [5.33, 7.47, 7.68], [0.14, 3.62, 7.68], [0.21, 1.7, 7.76], [5.26, 5.55, 7.76], [4.04, 3.49, 8.75], [1.43, 7.34, 8.76], [4.2, 7.68, 9.35], [1.27, 3.83, 9.35], [0.0, 5.63, 10.41], [5.47, 1.78, 10.41], [2.75, 3.7, 10.44], [2.72, 7.54, 10.44], [2.98, 5.62, 10.41], [2.49, 1.78, 10.41], [1.24, 7.38, 11.61], [4.24, 3.54, 11.61], [1.5, 3.9, 11.91], [3.97, 0.06, 11.91], [2.73, 1.82, 13.14], [2.73, 5.67, 13.14], [0.0, 7.59, 13.14], [0.0, 3.75, 13.14], [0.26, 1.82, 13.14], [5.21, 5.67, 13.14], [4.0, 3.57, 14.35], [1.49, 7.48, 14.34], [4.25, 0.1, 14.65], [1.23, 3.87, 14.67], [5.46, 5.7, 15.76], [5.47, 1.92, 15.78], [2.73, 3.81, 15.86], [2.75, 7.58, 15.85], [2.92, 5.7, 15.7], [2.57, 1.84, 15.92], [1.28, 7.31, 17.12], [4.18, 3.9, 17.08], [1.41, 4.05, 17.52], [4.1, 7.49, 17.47], [2.76, 1.85, 18.33], [2.82, 5.69, 18.43], [0.18, 7.66, 18.62], [0.06, 3.69, 18.83], [0.14, 1.91, 18.19], [5.47, 5.54, 19.5], [3.9, 3.26, 19.74], [1.84, 0.14, 19.71], [0.67, 5.2, 33.59], [2.02, 6.17, 32.59], [1.87, 4.34, 31.75], [0.96, 6.9, 31.18], [4.78, 6.14, 30.34], [3.15, 5.37, 29.49], [0.41, 5.37, 28.92], [2.04, 6.14, 28.07], [1.86, 4.34, 27.24], [0.95, 6.9, 26.65], [4.78, 6.14, 25.82], [3.13, 5.38, 24.98], [0.41, 5.38, 24.4], [2.04, 6.14, 23.55], [1.86, 4.31, 22.78], [0.93, 6.89, 22.1], [4.76, 6.14, 21.26], [3.0, 5.46, 20.73], [2.49, 0.08, 33.59], [3.85, 1.04, 32.59], [3.69, 6.91, 31.75], [2.78, 1.78, 31.18], [1.14, 1.02, 30.34], [4.97, 0.25, 29.49], [2.23, 0.25, 28.92], [3.87, 1.02, 28.07], [3.68, 6.91, 27.24], [2.77, 1.78, 26.65], [1.13, 1.01, 25.82], [4.96, 0.25, 24.98], [2.23, 0.25, 24.38], [3.87, 1.01, 23.55], [3.72, 6.89, 22.77], [2.8, 1.75, 22.08], [1.1, 1.0, 21.27], [4.87, 0.26, 20.43], [4.31, 2.64, 33.59], [0.2, 3.61, 32.59], [0.05, 1.78, 31.75], [4.6, 4.34, 31.18], [2.96, 3.58, 30.34], [1.33, 2.81, 29.49], [4.06, 2.81, 28.92], [0.22, 3.58, 28.07], [0.04, 1.78, 27.24], [4.59, 4.34, 26.65], [2.95, 3.58, 25.82], [1.31, 2.8, 24.99], [4.04, 2.81, 24.39], [0.22, 3.58, 23.58], [0.05, 1.79, 22.73], [4.62, 4.36, 22.16], [2.97, 3.6, 21.35], [1.4, 2.79, 20.42]], "relaxed_positions_A": [[1.74, 3.69, 6.73], [3.73, 7.53, 6.74], [2.7, 1.69, 7.75], [2.77, 5.53, 7.75], [5.33, 7.47, 7.68], [0.14, 3.62, 7.68], [0.21, 1.7, 7.76], [5.26, 5.55, 7.76], [4.04, 3.49, 8.75], [1.43, 7.34, 8.76], [4.2, 7.68, 9.35], [1.27, 3.83, 9.35], [0.0, 5.63, 10.41], [5.47, 1.78, 10.41], [2.75, 3.7, 10.44], [2.72, 7.54, 10.44], [2.98, 5.62, 10.41], [2.49, 1.78, 10.41], [1.24, 7.38, 11.61], [4.24, 3.54, 11.61], [1.5, 3.9, 11.91], [3.97, 0.06, 11.91], [2.73, 1.82, 13.14], [2.73, 5.67, 13.14], [0.0, 7.59, 13.14], [0.0, 3.75, 13.14], [0.26, 1.82, 13.14], [5.21, 5.67, 13.14], [4.0, 3.58, 14.35], [1.49, 7.48, 14.34], [4.25, 0.11, 14.64], [1.23, 3.88, 14.66], [5.45, 5.72, 15.77], [5.46, 1.93, 15.79], [2.72, 3.82, 15.86], [2.75, 7.59, 15.85], [2.92, 5.7, 15.71], [2.56, 1.86, 15.92], [1.28, 7.33, 17.12], [4.16, 3.89, 17.09], [1.39, 4.09, 17.53], [4.1, 7.5, 17.5], [2.76, 1.85, 18.34], [2.78, 5.73, 18.46], [0.18, 7.66, 18.65], [0.05, 3.69, 18.85], [0.17, 1.92, 18.19], [5.47, 5.53, 19.51], [3.96, 3.16, 19.8], [1.85, 0.13, 19.71], [0.65, 5.2, 33.59], [2.01, 6.16, 32.59], [1.86, 4.34, 31.75], [0.94, 6.9, 31.18], [4.77, 6.14, 30.34], [3.14, 5.37, 29.49], [0.4, 5.37, 28.92], [2.03, 6.14, 28.07], [1.85, 4.34, 27.24], [0.94, 6.9, 26.65], [4.77, 6.14, 25.82], [3.13, 5.37, 24.99], [0.41, 5.37, 24.41], [2.03, 6.13, 23.55], [1.86, 4.3, 22.8], [0.94, 6.88, 22.1], [4.77, 6.12, 21.28], [3.0, 5.44, 20.75], [2.48, 0.08, 33.59], [3.83, 1.04, 32.59], [3.68, 6.9, 31.75], [2.77, 1.78, 31.18], [1.13, 1.01, 30.34], [4.96, 0.24, 29.49], [2.22, 0.24, 28.92], [3.86, 1.02, 28.07], [3.67, 6.9, 27.24], [2.76, 1.78, 26.65], [1.13, 1.01, 25.82], [4.96, 0.25, 24.99], [2.22, 0.24, 24.38], [3.86, 1.01, 23.55], [3.72, 6.88, 22.78], [2.79, 1.74, 22.1], [1.11, 0.99, 21.3], [4.87, 0.25, 20.46], [4.3, 2.64, 33.59], [0.19, 3.6, 32.59], [0.03, 1.78, 31.75], [4.59, 4.34, 31.18], [2.95, 3.57, 30.34], [1.31, 2.81, 29.49], [4.05, 2.8, 28.92], [0.21, 3.58, 28.07], [0.02, 1.78, 27.24], [4.58, 4.34, 26.65], [2.95, 3.57, 25.82], [1.31, 2.8, 25.0], [4.04, 2.8, 24.4], [0.21, 3.57, 23.58], [0.04, 1.78, 22.75], [4.61, 4.34, 22.18], [2.98, 3.58, 21.37], [1.39, 2.79, 20.46]], "largest_force_eV_per_A": 0.048}, "run_times": ["structure search with the learned potential PET-MAD and D3 (104 atoms): 212 s on 16 vCPUs (Intel Xeon).", "r²SCAN+rVV10 relaxation of a slab in our DFT code, 5 runs (50 to 104 atoms): 50 to 208 s each on 16 vCPUs (AMD EPYC, Intel Xeon).", "r²SCAN+rVV10 single point of a slab in our DFT code, 5 runs (50 to 104 atoms): 35 to 193 s each on 16 vCPUs (AMD EPYC, Intel Xeon)."]}